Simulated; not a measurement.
{"formula": "KCaMnBr5", "space_group": "C2/c", "property": "magnetic ground state among collinear orders", "method": {"name": "r²SCAN+U+rVV10 (U = 1.7 eV on Mn)", "program": "dft", "known_error": "On oxides and halides with a U in our tests, it told rightly whether a magnet has a net moment or is an antiferromagnet in 158 of 184, missed measured ordered moments by 0.3 μB on average, and gave an order to 10 of 11 that really have none. Its competing phases and elements may have used any of our builds. Put on one zero, their energies agreed within 0.13 meV per atom in nine of ten, but about one magnetic run in fifty ended in another state."}, "notes": ["The moments are spins alone, and a site's is that within a sphere whose radius is about 0.4 of its atom's shortest bond.", "In our tests on five chlorides and bromides, the gap in r²SCAN with a U was up to 1.5 eV too narrow."], "caution": "Some of these results are doubtful; see the notes after them.", "structure": {"cell": {"a": 9.266, "b": 12.472, "c": 10.126, "beta": 112.34}, "sites": [["K", "4e", 0, 0.3511, 0.25], ["Ca", "4a", 0, 0, 0], ["Mn", "4e", 0, 0.6824, 0.25], ["Br", "4e", 0, 0.093, 0.25], ["Br", "8f", 0.1307, 0.2066, 0.6217], ["Br", "8f", 0.1779, 0.4352, 0.9487]], "relaxed_in": "r²SCAN+U+rVV10 (U = 1.7 eV on Mn)", "starting_structure": "a calculated one from the Alexandria database"}, "values": {"magnetic_order": "antiferromagnetic", "kind_of_order_is_decided_in_this_method": false, "net_moment_μB_per_formula_unit": 0.0, "site_moments_μB": {"Mn": [4.43, -4.43]}, "list_of_orders": [{"order": "the ground state's order (spins opposed in all of the Mn–Mn pairs at 5.67 Å and none at 6.81 Å)", "energy_meV_per_magnetic_atom": -0.4}, {"order": "spins opposed in half of the Mn–Mn pairs at 5.67 Å and half at 6.81 Å", "energy_meV_per_magnetic_atom": -0.4}, {"order": "spins opposed in none of the Mn–Mn pairs at 5.67 Å and all at 6.81 Å", "energy_meV_per_magnetic_atom": -0.3}, {"order": "spins opposed in half of the Mn–Mn pairs at 5.67 Å and none at 6.81 Å", "energy_meV_per_magnetic_atom": -0.3}, {"order": "parallel spins", "energy_meV_per_magnetic_atom": 0}]}, "ground_state": {"method": "r²SCAN+U+rVV10", "program": "dft", "energy_above_hull_meV_per_atom": 56}, "notes_on_the_results": {"notes": ["By their coarse meshes of k-points, the list's energies can be several meV off.", "The lowest orders that were compared lie within 1 meV per magnetic atom of each other, so in this method the crystal would order only below about 10 K, if at all, unless other pairs of spins couple more strongly.", "The magnetic order is undecided, since the lowest states are too close to rank with confidence. One of them has a net moment of 5.0 μB per formula unit, and the values are for another. Spins are opposed in all of the Mn–Mn pairs at 5.67 Å and in none at 6.81 Å. The spins form alternating (100) layers, 4.3 Å apart.", "This is the lowest state found from nine collinear starts. The list's distances and energies, per Mn, are from rougher runs with fewer k-points, on the structure relaxed from parallel spins. With the full k-points, and relaxed only where that promised a gain, this state lies 0.4 meV per Mn below parallel spins. Relaxing this order promised next to no gain, so its structure is the one to which the parallel start relaxed. The gap depends on the order: in r²SCAN+U+rVV10 and on the same k-points, another state, with a net moment of 5.0 μB per formula unit, has a gap that is 0.25 eV narrower. The list leaves out further states, from −0.3 up."]}}